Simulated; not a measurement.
{"formula": "Cs3YF7", "space_group": "Cm", "property": "orbital make-up of the electronic states", "method": {"name": "r²SCAN, with Löwdin's projections of the states", "program": "our DFT code", "known_error": "In our tests on 61 crystals, our DFT code and VASP agreed within 0.05 eV on a centre and 1 point on a share nine times in ten, but another choice of orbitals often changes a share by 10 to 60% of itself, and typically moves a centre by 0.1 eV, or by 0.3 for an early metal's d and 0.7 for a metal's p."}, "notes": ["Our DFT code projects the states on free atoms' orbitals, made orthogonal by Löwdin's method, and our own script averages over energy, so counts and shares are approximate.", "A shell's centre is the mean energy of the middle 80% of its filled states, over all its element's atoms, and its marks are the means around their 10% and 90% points. Its count includes its share of the bonds, so a formally empty shell has one too.", "What a shell has below the lowest energy that is counted, as in the 2s bands of N, O and F, is left out, so its count can be short.", "Energies are from the valence-band top, and states are counted down to −12 eV, or −17 for Cs 5p. A shell may have gaps between its marks, so its centre is a mean and needn't be a level. Weight in a distant band can pull a mark far out, and the centre too.", "The shares of the highest filled and the lowest empty state are means over any states that are degenerate with them. Those within 0.3 eV can differ, since a flatter band nearby can outweigh that state.", "The rest of the states lies in shells that aren't named, such as most elements' outer s, or in no orbital, as between the atoms. Most metals' empty p shells aren't projected on, so their neighbours' counts and shares take in part of that weight.", "The empty d shell of Cs isn't projected on, so the other atoms' shares take in part of that weight.", "The d shell of Y is wide enough to take in part of the neighbours' states, so its weight in the filled states can be too high.", "These states are calculated without spin–orbit coupling, which would split Cs 5p.", "The remaining notes are on the crystal's structure and ground state.", "Where the moments lie on non-metals, the gap in r²SCAN can be far narrower than a hybrid functional's.", "r²SCAN can choose the wrong magnetic order, or give one to a crystal that really has none."], "caution": "The crystal's structure or ground state is in some doubt; see the notes after the results.", "values": {"filled_shells": {"Cs 5p": {"electrons_per_atom": 5.9, "centre_eV": -4.7, "lower_mark_eV": -5.0, "upper_mark_eV": -3.6}, "Y 4d": {"electrons_per_atom": 1.0, "centre_eV": -1.45, "lower_mark_eV": -3.4, "upper_mark_eV": -0.9}, "F 2p": {"electrons_per_atom": 5.6, "centre_eV": -1.04, "lower_mark_eV": -3.0, "upper_mark_eV": -0.3}}, "shares_within_0.3_eV_of_the_valence_band_top_percent": {"F 2p": 97, "the rest": 3}, "shares_within_0.3_eV_of_the_conduction_band_bottom_percent": {"F 2p": 97, "the rest": 3}, "shares_of_the_highest_filled_state_percent": {"F 2p": 96, "the rest": 4}, "shares_of_the_lowest_empty_state_percent": {"F 2p": 96, "the rest": 4}, "other_spins_edge_below_the_valence_band_top_eV": 0.02, "other_spins_edge_above_the_conduction_band_bottom_eV": 5.74, "top_and_bottom_have_opposite_spins": false}, "structure": {"cell": {"a": 9.814, "b": 10.204, "c": 6.702, "beta": 132.02}, "sites": [["Cs", "2a", 0, 0, 0], ["Cs", "4b", 0.0317, 0.2624, 0.531], ["Y", "2a", 0.4762, 0, 0.9759], ["F", "2a", 0.2066, 0, 0.5763], ["F", "2a", 0.3591, 0, 0.1586], ["F", "2a", 0.6433, 0, 0.872], ["F", "4b", 0.2317, 0.405, 0.3938], ["F", "4b", 0.4422, 0.2131, 0.9168]], "relaxed_in": "r²SCAN", "starting_structure": "a calculated one from the Alexandria database"}, "ground_state": {"method": "r²SCAN", "program": "our DFT code", "energy_above_hull_meV_per_atom": 25, "magnetic_order": "ferromagnetic", "kind_of_order_is_decided_in_this_method": false}, "notes_on_the_results": {"notes": ["The highest energy at which Cs 5p holds most of the states is −3.99 eV, and the next band begins 1.00 eV above that.", "The remaining notes are on the crystal's structure and ground state.", "The magnetic order is undecided, since the lowest states are too close to rank with confidence.", "The gap depends on the order: in r²SCAN and on the same k-points, another state, with opposed spins and no net moment, has a gap that is 0.06 eV wider."]}, "run_times": {"this_property": ["Our DFT code, r²SCAN single point with density of states (11 atoms, 5×5×5 k-mesh, 1,100-point k-mesh for the density of states, spin-polarised): 71 s on 16 vCPUs (AMD EPYC)."]}}